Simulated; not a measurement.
{"formula": "CaP", "space_group": "P-62m", "property": "large polarons", "method": {"name": "r²SCAN, by Fröhlich's model and Feynman's solution of it, from the band masses, the Born charges and the vibrations at Γ", "program": "dft", "known_error": "In our tests on six simple semiconductors and halides, the electrons' coupling lay within 20% of the value that follows from measurements in five (listed by Devreese, arXiv:cond-mat/0004497) and was half of it in CuCl (whose measured phonon we took from memory), and holes, edges of d or f bands and compounds of Pb, Bi or Po weren't tested."}, "notes": ["Masses are in electron masses, at the polar phonons' energy from each band edge, and α is the Fröhlich coupling. The model leaves out short-range forces, which can trap a carrier whatever its α."], "caution": "Some of these results are doubtful; see the notes after them.", "values": {"electron_frohlich_coupling": 0.808, "electron_polaron_binding_meV": 31, "electron_polaron_mass_m_e": 0.39, "hole_frohlich_coupling": 0.754, "hole_polaron_binding_meV": 29, "hole_polaron_mass_m_e": 0.59, "mean_longitudinal_polar_phonon_meV": 38}, "structure": {"cell": {"a": 7.636, "c": 5.725}, "sites": [["Ca", "3f", 0.3083, 0, 0], ["Ca", "3g", 0.6428, 0, 0.5], ["P", "2e", 0, 0, 0.3042], ["P", "4h", "1/3", "2/3", 0.2008]], "relaxed_in": "r²SCAN", "starting_structure": "a calculated one from the Materials Project"}, "ground_state": {"method": "r²SCAN", "program": "dft", "energy_above_hull_meV_per_atom": 0, "magnetic_order": "none"}, "notes_on_the_results": {"notes": ["ε∞ is 7.28 and ε₀ is 11.8, and 1/ε∞ − 1/ε₀, as a mean over directions, is 0.0540. The longitudinal polar modes that screen most lie between 30 and 41 meV.", "Electrons, at A: the conductivity mass is 0.31, and α uses ⟨√m⟩² = 0.55. Summed over the polar modes, α is 0.81, and with a mean phonon of 38 meV the length √(ħ/2mω) is 13.4 Å. The polaron is bound by 31.4 meV, and its mass is 0.39. With the band's anisotropy, the coupling is taken to add to the polaron's mass as α = 1.23 would in a round band. By direction and band, the masses run from about 0.12 to 2.1 or more, so one mass stands for them only roughly.", "Holes, at Γ: the conductivity mass is 0.52, and α uses ⟨√m⟩² = 0.52, over 2 bands. Summed over the polar modes, α is 0.75, and with a mean phonon of 38 meV the length √(ħ/2mω) is 13.9 Å. The polaron is bound by 28.7 meV, and its mass is 0.59.", "With so narrow a calculated gap, ε∞ and a light band's mass can be far off, and the polarons' values with them.", "The remaining notes are on the crystal's structure and ground state.", "At its size, the gap in r²SCAN is typically 20 to 40% too narrow, by our tests, and can be under half the real one."]}, "run_times": {"this_property": ["r²SCAN DFPT Γ-point phonons, permittivity and Born charges with their ground state (12 atoms, 96 k-points, 288-point k-mesh for the field's response in a reduced basis): 5.7 min on 16 vCPUs (Intel Xeon).", "r²SCAN single point with band energies, 2 runs (12 atoms, 96 k-points, bands at 42 k-points): 30 s each on 4 vCPUs (AMD EPYC).", "Together these used 96 vCPU-minutes."]}}